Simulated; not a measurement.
{"formula": "Sc(SeH)Se", "space_group": "Pmn2_1", "property": "orbital make-up of the electronic states", "method": {"name": "r²SCAN+rVV10, with Löwdin's projections of the states", "program": "our DFT code", "known_error": "In our tests on 61 crystals, our DFT code and VASP agreed within 0.05 eV on a centre and 1 point on a share nine times in ten, but another choice of orbitals often changes a share by 10 to 60% of itself, and typically moves a centre by 0.1 eV, or by 0.3 for an early metal's d and 0.7 for a metal's p."}, "notes": ["Our DFT code projects the states on free atoms' orbitals, made orthogonal by Löwdin's method, and our own script averages over energy, so counts and shares are approximate.", "A shell's centre is the mean energy of the middle 80% of its filled states, over all its element's atoms, and its marks are the means around their 10% and 90% points. Its count includes its share of the bonds, so a formally empty shell has one too.", "Energies are from the valence-band top, and states are counted down to −12 eV, or −17 for Sc 3d and Se 4p. A shell may have gaps between its marks, so its centre is a mean and needn't be a level. Weight in a distant band can pull a mark far out, and the centre too.", "The shares of the highest filled and the lowest empty state are means over any states that are degenerate with them. Those within 0.3 eV can differ, since a flatter band nearby can outweigh that state.", "The rest of the states lies in shells that aren't named, such as most elements' outer s, or in no orbital, as between the atoms. Most metals' empty p shells aren't projected on, so their neighbours' counts and shares take in part of that weight.", "The d shell of Sc is wide enough to take in part of the neighbours' states, so its weight in the filled states can be too high.", "These states are calculated without spin–orbit coupling, which would split Se 4p."], "caution": "The crystal's structure or ground state is in some doubt; see the notes after the results.", "values": {"filled_shells": {"Sc 3d": {"electrons_per_atom": 1.6, "centre_eV": null, "lower_mark_eV": null, "upper_mark_eV": -1.4}, "H 1s": {"electrons_per_atom": 0.6, "centre_eV": -4.85, "lower_mark_eV": -5.2, "upper_mark_eV": -3.3}, "Se 4p": {"electrons_per_atom": 4.7, "centre_eV": -2.55, "lower_mark_eV": -4.7, "upper_mark_eV": -1.1}}, "shares_within_0.3_eV_of_the_valence_band_top_percent": {"Se 4p": 95, "Sc 3d": 3, "the rest": 1}, "shares_within_0.3_eV_of_the_conduction_band_bottom_percent": {"Sc 3d": 86, "Se 4p": 6, "H 1s": 3, "the rest": 5}, "shares_of_the_highest_filled_state_percent": {"Se 4p": 99, "the rest": 1}, "shares_of_the_lowest_empty_state_percent": {"Sc 3d": 86, "Se 4p": 6, "H 1s": 3, "the rest": 5}}, "structure": {"cell": {"a": 3.888, "b": 8.125, "c": 5.332}, "sites": [["Sc", "2a", 0, 0.1236, 0], ["H", "2a", 0, 0.5976, 0.2638], ["Se", "2a", 0, 0.1143, 0.5012], ["Se", "2a", 0, 0.6434, 0.5306]], "relaxed_in": "r²SCAN+rVV10", "starting_structure": "a calculated one from the Alexandria database"}, "ground_state": {"method": "r²SCAN+rVV10", "program": "our DFT code", "energy_above_hull_meV_per_atom": 17, "magnetic_order": "none"}, "notes_on_the_results": {"notes": ["Part of Sc 3d lies far down, among the s bands, which pull its lower mark down to −8.6 eV, and can pull its centre too, which comes out at −2.65 eV, so neither is given as a value.", "The remaining notes are on the crystal's structure and ground state.", "At its size, the gap in r²SCAN+rVV10 is typically 20 to 40% too narrow, by our tests, and can be under half the real one."]}, "run_times": {"this_property": ["Our DFT code, r²SCAN+rVV10 single point with density of states (8 atoms, 105 k-points, 1,078-point k-mesh for the density of states): 32 s on 16 vCPUs (Intel Xeon)."]}}